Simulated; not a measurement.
{"formula": "Cu3B2P2O9(HPO4)(OH)2", "space_group": "Cc", "property": "relaxed structure and formation energy", "method": {"name": "r²SCAN+U (U = 3 eV on Cu)", "program": "dft", "known_error": "On oxides, oxysalts and halides of mono- and divalent Cu in our tests, each left out of the fit of its elements' energies, it missed measured formation enthalpies by 0.02 eV per atom on average. Its competing phases and elements may have used any of our builds. Put on one zero, their energies agreed within 0.13 meV per atom in nine of ten, but about one magnetic run in fifty ended in another state."}, "notes": ["A learned potential took the relaxation's first steps, and DFT finished it. No distortion of lower symmetry was looked for, except any that an order of spins or orbitals brings, so the crystal may be unstable against one.", "The hull is built from a list of measured and predicted phases of these elements, in the same method. Most of those were relaxed by a learned potential and then loosely by DFT, which in a few left the potential's cell as it was.", "The energies of the metals with a U, and of O₂, F₂ and Cl₂, each have a shift that is fitted to measured formation enthalpies.", "A label such as Cu1 counts that element's sites, in the structure's order.", "Our list of phases has no other structure of this formula, so none was compared.", "In our tests on ten oxides and oxychlorides of divalent Cu, the gap in r²SCAN with a U missed measured ones by 0.4 eV on average, and was from 1.0 too narrow to 0.4 too wide.", "r²SCAN+U can choose the wrong magnetic order, or give one to a crystal that really has none."], "caution": "Some of these results are doubtful; see the notes after them.", "values": {"formation_energy_eV_per_atom": -1.927, "energy_above_hull_meV_per_atom": 5, "band_gap_eV": 2.0, "gap_is_direct": false, "least_direct_gap_eV": 2.12, "density_g_per_cm3": 3.64, "volume_Å3_per_atom": 9.61, "magnetic_order": "ferrimagnetic", "kind_of_order_is_decided_in_this_method": false, "net_moment_μB_per_formula_unit": 1.0, "dimensions_of_bonding": 3, "is_polar": true, "nearest_neighbours_Å": {"H–O": 0.97, "B–O": 1.44, "P–O": 1.51, "Cu–O": 1.9}, "neighbours": {"Cu1": "6 O (5 at 1.90 to 2.25 and 1 at 2.54 Å) [1 more O at 2.96 Å]", "Cu2": "6 O at 1.91 to 2.45 Å [CuO₆ octahedron, uneven bonds, angles 76 to 111°]", "Cu3": "5 O (4 at 1.91 to 2.01 and 1 at 2.31 Å)", "H1 and H3": "1 O at 0.97 to 0.98 Å, facing 1 O at 1.76 to 1.89 Å (O–H···O 146 to 169°)", "H2": "1 O at 1.00 Å, facing 1 O at 1.64 Å (O–H···O 160°)", "B1 and B2": "4 O at 1.44 to 1.50 Å", "P1, P2 and P3": "4 O at 1.51 to 1.60 Å", "O1, O5 and O10": "1 P at 1.53 to 1.54 Å and 2 Cu at 1.96 to 2.17 Å", "O2": "1 B at 1.49 Å, 1 P at 1.53 Å (B–O–P 142°) and 1 Cu at 2.54 Å", "O3": "1 P at 1.51 Å and 1 Cu at 2.24 Å (P–O–Cu 125°)", "O4 and O11": "1 H at 0.97 to 1.00 Å, 1 B at 1.45 to 1.46 Å and 1 Cu at 1.91 Å (B–O–Cu 133 to 134°)", "O6, O9 and O14": "1 P at 1.52 to 1.54 Å and 2 Cu (1 at 1.90 to 1.99 and 1 at 2.25 to 2.45 Å)", "O7, O8 and O13": "1 B at 1.47 to 1.50 Å and 1 P at 1.53 to 1.56 Å (B–O–P 136 to 142°)", "O12": "1 H at 0.98 Å and 1 P at 1.60 Å", "O15": "2 B at 1.44 and 1.45 Å (127° apart) and 1 Cu at 2.06 Å"}, "shortest_distances_of_other_pairs_Å": {"Cu–Cu": 3.03}, "lowest_mixture_of_other_formulas": [{"formula": "Cu2(PO4)(OH)", "space_group": "Pnnm", "share_of_atoms": 0.519, "formation_energy_eV_per_atom": -1.569, "structure_is_from": "the Materials Project"}, {"formula": "BPO4", "space_group": "I-4", "share_of_atoms": 0.346, "formation_energy_eV_per_atom": -2.579, "structure_is_from": "the Materials Project"}, {"formula": "H3BO3", "space_group": "P3_2", "share_of_atoms": 0.135, "formation_energy_eV_per_atom": -1.673, "structure_is_from": "the Materials Project"}], "energy_above_that_mixture_meV_per_atom": 5}, "structure": {"cell": {"a": 6.212, "b": 13.574, "c": 11.961, "beta": 97.77}, "sites": [["Cu", "4a", 0, 0.0393, 0], ["Cu", "4a", 0.1622, 0.4333, 0.7982], ["Cu", "4a", 0.3296, 0.0755, 0.6814], ["H", "4a", 0.068, 0.2906, 0.4072], ["H", "4a", 0.2308, 0.2552, 0.6344], ["H", "4a", 0.2699, 0.2843, 0.9142], ["B", "4a", 0.0356, 0.2333, 0.1028], ["B", "4a", 0.4621, 0.2569, 0.3847], ["P", "4a", 0.0163, 0.4111, 0.5201], ["P", "4a", 0.159, 0.1115, 0.2956], ["P", "4a", 0.3401, 0.3743, 0.189], ["O", "4a", 0.0106, 0.0713, 0.6316], ["O", "4a", 0.0649, 0.1447, 0.1763], ["O", "4a", 0.0946, 0.3593, 0.6301], ["O", "4a", 0.1347, 0.3139, 0.8801], ["O", "4a", 0.154, 0.4409, 0.2172], ["O", "4a", 0.192, 0.4744, 0.4761], ["O", "4a", 0.2355, 0.2918, 0.1123], ["O", "4a", 0.2499, 0.2031, 0.3653], ["O", "4a", 0.313, 0.0259, 0.0257], ["O", "4a", 0.3403, 0.0372, 0.286], ["O", "4a", 0.3555, 0.2088, 0.6343], ["O", "4a", 0.4446, 0.1701, 0.9247], ["O", "4a", 0.4683, 0.3335, 0.2979], ["O", "4a", 0.4797, 0.4341, 0.8533], ["O", "4a", 0.4863, 0.309, 0.4907]], "relaxed_in": "r²SCAN+U (U = 3 eV on Cu)", "before_relaxation": {"source": "a calculated one from the Materials Cloud three-dimensional crystals database, as copied in the data set Massive Atomic Diversity", "space_group": "Cc", "cell": {"a": 6.201, "b": 13.522, "c": 12.058, "beta": 97.8}, "sites": [["Cu", "4a", 0, 0.0421, 0], ["Cu", "4a", 0.1651, 0.4305, 0.7966], ["Cu", "4a", 0.3301, 0.0766, 0.679], ["H", "4a", 0.0775, 0.2833, 0.4041], ["H", "4a", 0.2249, 0.2586, 0.628], ["H", "4a", 0.2753, 0.2738, 0.9031], ["B", "4a", 0.0353, 0.2359, 0.0991], ["B", "4a", 0.4623, 0.2578, 0.3813], ["P", "4a", 0.0166, 0.4062, 0.5162], ["P", "4a", 0.1598, 0.1119, 0.2913], ["P", "4a", 0.3391, 0.3773, 0.1862], ["O", "4a", 0.0145, 0.0671, 0.6309], ["O", "4a", 0.0671, 0.1477, 0.1732], ["O", "4a", 0.095, 0.3523, 0.6258], ["O", "4a", 0.1391, 0.3108, 0.8764], ["O", "4a", 0.1498, 0.4462, 0.2112], ["O", "4a", 0.1934, 0.4721, 0.4739], ["O", "4a", 0.2343, 0.2953, 0.1077], ["O", "4a", 0.2513, 0.2031, 0.3643], ["O", "4a", 0.3122, 0.0301, 0.0213], ["O", "4a", 0.3463, 0.0377, 0.282], ["O", "4a", 0.3509, 0.2077, 0.6273], ["O", "4a", 0.4496, 0.1761, 0.9201], ["O", "4a", 0.4632, 0.3361, 0.296], ["O", "4a", 0.4783, 0.4352, 0.8478], ["O", "4a", 0.4883, 0.3089, 0.4878]]}}, "notes_on_the_results": {"notes": ["Through its 6 O, Cu1 shares edges with 2 Cu and 1 B, and corners with 1 B and 5 P. Through its 6 O, Cu2 shares edges with 2 Cu, and corners with 1 B and 5 P. Through its 5 O, Cu3 shares edges with 2 Cu, and corners with 1 B and 4 P. Through its 4 O, B1 shares an edge with 1 Cu, and corners with 1 Cu, 1 B (B–O–B 127°) and 2 P. Through its 4 O, B2 shares corners with 2 Cu, 1 B (B–O–B 127°) and 2 P. Through its 4 O, P1 shares corners with 5 Cu. Through its 4 O, P2 shares corners with 5 Cu and 2 B. Through its 4 O, P3 shares corners with 4 Cu and 2 B.", "The formation energy is relative to Cu's fitted energy, H₂ molecules, α-rhombohedral B, black P (measured enthalpies usually start from red P or else from white P, which lies higher) and O₂'s fitted energy.", "The magnetic order is undecided, since the lowest states are too close to rank with confidence.", "Occupations of the d shells' natural orbitals, out of 1 for each spin, with U = 3 eV on Cu: Cu1, majority 1.00 × 4, 0.99 and minority 1.00 × 3, 0.99, 0.25; Cu2, majority 1.00 × 3, 0.99 × 2 and minority 1.00 × 3, 0.99, 0.24; Cu3, majority 1.00 × 3, 0.99 × 2 and minority 1.00 × 3, 0.99, 0.26.", "The electrons with a U may settle in several states, and this is the lowest that a search found in this cell.", "The band gap runs from the top of the valence bands at a point near k = (0.45, 0.04, 0.15) in the minority spin to the bottom of the conduction bands at the zone-boundary point k = (0, 1, 0) in the other. The least direct gap within one spin lies at the zone-boundary point k = (0, 1, 0). Here k is in the reciprocal axes of the conventional cell."]}, "run_times": {"relaxation_and_ground_state": ["The learned potential PET-MAD, first guess at the structure, which DFT may not use (52 atoms): 29 s on 4 vCPUs (AMD EPYC).", "r²SCAN+U single point, 37 runs: from 12 s (52 atoms, 24 k-points, light settings) to 92 s (104 atoms, 40 k-points, spin-polarised) on 16 vCPUs, summing to 21 min.", "r²SCAN+U search for the lowest filling of the orbitals, 2 runs (52 atoms, 9 k-points, spin-polarised, light settings): 27 s to 4.1 min each on 16 vCPUs (AMD EPYC).", "r²SCAN+U relaxation (52 atoms, 24 k-points, spin-polarised, 9 steps): 79 s on 16 vCPUs (AMD EPYC).", "r²SCAN+U single point with band energies, 3 runs (52 atoms, 80 k-points, spin-polarised): from 80 s (bands at 15 k-points) to 2.1 min (bands at 67 k-points) on 16 vCPUs (AMD EPYC), summing to 5.0 min.", "Together these used 8.4 vCPU-hours."]}}